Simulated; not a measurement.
{"formula": "K2Cu3FeF12", "space_group": "P1", "property": "Bader charges", "method": {"name": "r²SCAN+U (U = 3 eV on Cu and 2.5 eV on Fe), with Bader's analysis of the density", "program": "our DFT code", "known_error": "In our tests on over 100 crystals, our DFT code's and VASP's mean charges of an element differed by 0.01 e in the median, and by about 0.3 e at most, in perchlorates, where our DFT code's match a calculation with all the electrons."}, "notes": ["Sites are numbered by element in the order of the structure's list, and are given only where an element's atoms differ by 0.05 e or more.", "A Bader charge is not an oxidation state: in a salt it's usually smaller, and in an alloy it also counts how the atoms share the space.", "Our own script averages the atoms' charges, and gives any maximum of the density on a bond between two like atoms of a non-metal or metalloid to those atoms.", "The remaining notes are on the crystal's structure and ground state.", "In our tests on five chlorides and bromides, the gap in r²SCAN with a U was up to 1.5 eV too narrow. We have tested no fluoride, whose gap may be several eV too narrow.", "r²SCAN+U can choose the wrong magnetic order, or give one to a crystal that really has none.", "Where Cu is beyond divalent, the gap and the moments can be false: r²SCAN with a U gave both to LaCuO₃, whose films are paramagnetic metals (Wang et al., arXiv:2504.07369, 2025).", "With a U, an order of the d orbitals can distort a crystal far more than it really does."], "structure": {"cell": {"a": 6.989, "b": 7.147, "c": 7.191, "alpha": 94.32, "beta": 116.39, "gamma": 116.82}, "sites": [["K", "1a", 0, 0, 0], ["K", "1a", 0.4994, 0.247, 0.7349], ["Cu", "1a", 0.3578, 0.6379, 0.4875], ["Cu", "1a", 0.8617, 0.6381, 0.4858], ["Cu", "1a", 0.8669, 0.1398, 0.4948], ["Fe", "1a", 0.3627, 0.6413, 0.9959], ["F", "1a", 0.1104, 0.2744, 0.4191], ["F", "1a", 0.1155, 0.3327, 0.7928], ["F", "1a", 0.1209, 0.7203, 0.4281], ["F", "1a", 0.1285, 0.7275, 0.8602], ["F", "1a", 0.232, 0.5435, 0.1792], ["F", "1a", 0.4858, 0.7213, 0.8003], ["F", "1a", 0.5977, 0.5523, 0.1234], ["F", "1a", 0.6158, 0.5744, 0.5609], ["F", "1a", 0.6246, 0.9431, 0.1998], ["F", "1a", 0.6397, 0.0014, 0.5865], ["F", "1a", 0.7478, 0.3284, 0.4229], ["F", "1a", 0.9907, 0.9531, 0.5814]], "relaxed_in": "r²SCAN+U (U = 3 eV on Cu and 2.5 eV on Fe)", "starting_structure": "a guess, made by putting other elements into a known structure and scaling its cell"}, "values": {"mean_charges_e": {"K": 0.93, "Cu": 1.57, "Fe": 2.15, "F": -0.73}, "charges_of_unlike_sites_e": {"Cu1": 1.47, "Cu2": 1.47, "Cu3": 1.75, "F1": -0.71, "F2": -0.72, "F3": -0.72, "F4": -0.76, "F5": -0.74, "F6": -0.75, "F7": -0.76, "F8": -0.73, "F9": -0.71, "F10": -0.72, "F11": -0.69, "F12": -0.7}, "mean_basin_volumes_Å3": {"K": 21.8, "Cu": 8.3, "Fe": 7.1, "F": 14.7}}, "ground_state": {"method": "r²SCAN+U", "program": "our DFT code", "energy_above_hull_meV_per_atom": 13, "magnetic_order": "ferrimagnetic"}, "notes_on_the_results": {"notes": ["The basins leave out 6% of the cell, where the density is under 0.001 electrons per bohr³.", "The remaining notes are on the crystal's structure and ground state.", "The crystal's relaxation began in space group R-3m with 18 atoms in the primitive cell, and didn't keep that symmetry."]}, "run_times": {"this_property": ["Our DFT code, r²SCAN+U single point with Bader charges (36 atoms, 90 k-points, spin-polarised): 9.9 min on 16 vCPUs (Intel Xeon)."]}}